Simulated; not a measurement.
{"formula": "La6SnTe5", "space_group": "C2/m", "property": "plasma frequency and Fermi velocity", "method": {"name": "r²SCAN+rVV10", "program": "The DFT code and BoltzTraP2 26.3.1", "known_error": "In our tests on 28 metals, its plasma frequencies missed the measured ones by 13% in the median and were mostly too high, most of all in the magnets Fe and FeSn, at 1.7 and 2.6 times the measured."}, "notes": ["BoltzTraP2 interpolated the bands from 3312 irreducible k-points. The sums over the Fermi surface are at 300 K, without spin–orbit coupling. The plasma frequency is Drude's, unscreened. All electrons are taken to have one mean free path λ, which isn't calculated. Correlations that make electrons heavier are left out."], "values": {"plasma_frequency_eV": 3.8, "rms_fermi_velocity_1e5_m_per_s": 5.93, "resistivity_times_mean_free_path_1e-16_ohm_m2": 21.0, "lowest_plasma_frequency_eV": 3.73, "highest_plasma_frequency_eV": 3.87, "resistivity_times_mean_free_path_along_best_axis_1e-16_ohm_m2": 20.5, "resistivity_times_mean_free_path_along_worst_axis_1e-16_ohm_m2": 21.8}, "structure": {"cell": {"a": 7.942, "b": 13.774, "c": 7.945, "beta": 109.46}, "sites": [["La", "4i", 0.2446, 0, 0.753], ["La", "8j", 0.2453, 0.1633, 0.2458], ["Sn", "2a", 0, 0, 0], ["Te", "2d", 0, 0.5, 0.5], ["Te", "4g", 0, 0.3336, 0], ["Te", "4h", 0, 0.1688, 0.5]], "relaxed_in": "r²SCAN+rVV10", "starting_structure": "a calculated one from the Alexandria database"}, "ground_state": {"method": "r²SCAN+rVV10", "program": "dft", "energy_above_hull_meV_per_atom": 0, "magnetic_order": "none"}, "notes_on_the_results": {"notes": ["The plasma frequency is 3.87 eV along [101], 3.80 along b and 3.73 along [10−1], with a root mean square of 3.80. On their own k-mesh, these sums have 0.54 states per eV and atom at the Fermi level.", "The resistivity times λ is 20.5 × 10⁻¹⁶ Ω m² at 3° from [101], 20.7 along b and 21.8 at 3° from [10−1], with a harmonic mean of 21.0."]}, "run_times": {"this_property": ["r²SCAN+rVV10 single point with band energies, 11 runs (12 atoms, 5×5×5 k-mesh): from 20 s (bands at 159 k-points) to 4.0 min (bands at 1,104 k-points) on 16 vCPUs, summing to 13 min.", "BoltzTraP2, band interpolation and Boltzmann transport, 4 runs (12 atoms, 6 bands): from 3 s (159 irreducible k-points) to 7 s (1,233 irreducible k-points) on 4 vCPUs (AMD EPYC), summing to 18 s.", "BoltzTraP2, band interpolation and Boltzmann transport (12 atoms, 6 bands, 3,312 irreducible k-points): 27 s on 32 vCPUs (AMD EPYC).", "Together these used 3.7 vCPU-hours."]}}